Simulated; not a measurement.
{"formula": "Fe7P4", "space_group": "P-6m2", "property": "altermagnetism and spin splitting", "method": {"name": "r²SCAN", "program": "dft", "known_error": "Its classing of a given order agreed with a second analysis for all 137 antiferromagnets in our tests, so it is as sure as the calculated order and structure."}, "notes": ["In the calculated order, spins are parallel out to 2.64 Å, and opposed in half of the Fe2–Fe3 pairs at 2.68 Å and in half of the Fe1–Fe3 pairs at 2.84 Å. An element's sites are numbered as they come in the structure. The real crystal's pattern can be another.", "The remaining notes are on the crystal's structure and ground state.", "r²SCAN puts the magnetic metals Cr, Fe and Co too low in energy beside many of their compounds, so one that has been made can seem unstable, most of all where that element is among its competing phases.", "r²SCAN can give a metal moments that are too large, or that the real one lacks, and can choose the wrong order."], "caution": "The crystal's structure or ground state is in some doubt; see the notes after the results.", "values": {"is_altermagnet": false, "largest_spin_moment_within_a_sphere_μB": 3.19}, "structure": {"cell": {"a": 6.58, "c": 3.395}, "sites": [["Fe", "1a", 0, 0, 0], ["Fe", "3j", 0.5408, 0.4592, 0], ["Fe", "3k", 0.1997, 0.8003, 0.5], ["P", "1c", "1/3", "2/3", 0], ["P", "3k", 0.8246, 0.1754, 0.5]], "relaxed_in": "r²SCAN", "starting_structure": "a calculated one from the Alexandria database"}, "ground_state": {"method": "r²SCAN", "program": "dft", "energy_above_hull_meV_per_atom": 98, "magnetic_order": "antiferromagnetic"}, "notes_on_the_results": {"notes": ["It isn't an altermagnet, since a translation takes one spin's atoms to the other's, which makes the two spins' bands the same at every k-point. None of the orders that were searched is one.", "The remaining notes are on the crystal's structure and ground state.", "In its magnetic order, a distortion shifts atoms by up to 0.08 Å, which is averaged out in the structure that is given."]}}